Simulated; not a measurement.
{"material": "amorphous Ta₁O₁.₈₂N₀.₄₅ on monolayer WS₂", "family": "amorphous insulators on monolayer channels", "design": {"channel": "WS2", "host": "Ta", "guest": null, "share": 0.2, "nitrogen": 0.2}, "what": "one periodic stack of amorphous Ta₁O₁.₈₂N₀.₄₅ and monolayer WS₂, with two interfaces", "formula": "Ta34W12H8N16O65S24", "method": "A stack is periodic, with one perfect trigonal prismatic sheet of 12 formula units between the two faces of a film of the insulator. The film was melted and quenched alone by the learned potential PET-MAD, with every mass set to 25 u, and four hydrogens on each face, which extra anions balance (two H₂O in an oxide). Restraints kept it within 21 Å, the anions apart, and each hydrogen on an anion near its face. That potential, with D3's dispersion, laid the sheet on the film and set the stack's height. Then r²SCAN+rVV10 relaxed its atoms for up to about eight steps at Γ, and r²SCAN at one other k-point lined up the sheet and the film's middle by the potentials at their atoms. The insulator's edges are medians over 6 cells of the glass alone, which PET-MAD quenched and r²SCAN relaxed. They are from PBE0 with 1/ε∞ of exact exchange, in one snapshot of PET-MAD's zero-point and 300 K vibrations. The sheet is cut from the 2H crystal, as r²SCAN+rVV10 relaxes that. Its edges are the free sheet's in HSE06, each moved as spin–orbit coupling moves r²SCAN's. The code is our DFT code, but for the crystal, the spin–orbit shifts and the glass's ε∞, which are VASP's.", "check_against_measurements": {"summary": "This method failed its check, against 20 barriers for holes by photoemission on MoS₂ and WS₂ of one or more layers. A change of insulator was 1.31 eV off (root mean square), where 0.5 was allowed and predicting no change gives 1.28. The values were 1.0 eV off, and the worst, one each of TiO₂ and ZnO, 2.5 eV. Three changes of channel on silica were 0.95 eV off, against 0.57. Six conduction edges by internal photoemission were from 0.4 eV too low to 1.4 eV too high. These figures are from before hydrogen was tethered to the anions in the melt. The channel's gap, which the barrier for electrons subtracts, is unchecked, as are the density, the permittivity and the bonds.", "properties": {}}, "caveats": ["The barriers rest on the dipoles of the film's faces, which the potential and the assumed amount of hydrogen set, and the standard errors leave that out. The potential feels no long-range field, and nothing keeps a film unpolarised. So a stack's barriers are for the film's middle, between faces whose own can differ by 2 eV. An insulator that is grown on a sheet may meet it quite differently, and its screening of the sheet's gap isn't included.", "A stack has a gap if r²SCAN gives it over 0.3 eV at its one k-point. The others are averaged in, and the mean is unsound if they are the majority.", "By our own rule, a cell is partly crystallised if its cations' strongest Bragg peak is over half a perfect crystal's. Glassy ones have 0.15 to 0.4 of it, and some lie between.", "The hybrid's gaps of these glasses can miss those of real films by about 2 eV either way. Silica's is 9.9 eV against a measured 8.9 (Afanas'ev and Stesmans, 2000).", "The quick quench leaves defects in some films, such as molecules of water, or silicon with under four anions."], "this_stack": {"electron_barrier_ev": 0.151, "hole_barrier_ev": 1.936, "r2scan_gap_at_one_k_point_ev": 1.918}, "mean_of_all_stacks": {"electron_barrier_ev": 0.338, "hole_barrier_ev": 1.748, "percent_with_a_gap": 100.0}, "partly_crystallised": false, "strongest_bragg_peak_of_the_cations": 0.283, "closest_pair_across_without_hydrogen": {"atoms": "S–O", "angstrom": 3.03}, "hydrogens_on_no_anion": 0, "oxygens_with_two_or_more_hydrogens": 0, "quench_ps": 15.0, "structure_from_learned_potential": {"lattice_angstrom": [[10.97, 0.0, 0.0], [-5.485, 9.5, 0.0], [0.0, 0.0, 27.912]], "sites_fractional": [["W", 0.1702, 0.6736, 0.069], ["S", 0.8368, 0.3404, 0.0125], ["S", 0.836, 0.3406, 0.1238], ["W", 0.337, 0.0066, 0.0691], ["S", 0.0042, 0.6738, 0.0128], ["S", 0.0028, 0.6737, 0.1248], ["W", 0.1704, 0.173, 0.0686], ["S", 0.8368, 0.8394, 0.0125], ["S", 0.8375, 0.8415, 0.1243], ["W", 0.3372, 0.5073, 0.069], ["S", 0.0047, 0.1737, 0.0123], ["S", 0.0036, 0.1723, 0.1237], ["W", 0.5039, 0.8409, 0.0693], ["S", 0.1715, 0.5074, 0.0129], ["S", 0.1699, 0.5067, 0.1246], ["W", 0.5037, 0.3403, 0.069], ["S", 0.1708, 0.0067, 0.0129], ["S", 0.1696, 0.0067, 0.1248], ["W", 0.6706, 0.6743, 0.069], ["S", 0.3366, 0.34, 0.0136], ["S", 0.3367, 0.3403, 0.1248], ["W", 0.8366, 0.0067, 0.0681], ["S", 0.5037, 0.6746, 0.0136], ["S", 0.5042, 0.6738, 0.1251], ["W", 0.6699, 0.1731, 0.0685], ["S", 0.3374, 0.8403, 0.0132], ["S", 0.3365, 0.8401, 0.1253], ["W", 0.8371, 0.5074, 0.0686], ["S", 0.5029, 0.1738, 0.013], ["S", 0.5041, 0.1743, 0.1249], ["W", 0.0036, 0.8401, 0.0687], ["S", 0.6697, 0.5072, 0.0131], ["S", 0.6707, 0.5078, 0.1248], ["W", 0.0036, 0.34, 0.0682], ["S", 0.6694, 0.0063, 0.0125], ["S", 0.6717, 0.0081, 0.1247], ["N", 0.3548, 0.322, 0.642], ["O", 0.419, 0.6631, 0.3624], ["Ta", 0.8781, 0.7259, 0.7616], ["O", 0.0743, 0.4047, 0.5732], ["O", 0.4607, 0.2879, 0.467], ["O", 0.5804, 0.902, 0.805], ["N", 0.1826, 0.9581, 0.3319], ["O", 0.5408, 0.3918, 0.7143], ["Ta", 0.1175, 0.7595, 0.3154], ["O", 0.5136, 0.216, 0.586], ["O", 0.7294, 0.8329, 0.3105], ["O", 0.2407, 0.2313, 0.8983], ["O", 0.9816, 0.6176, 0.5786], ["O", 0.3361, 0.8523, 0.6949], ["Ta", 0.2691, 0.3825, 0.5986], ["N", 0.8805, 0.224, 0.652], ["N", 0.4536, 0.2293, 0.2865], ["O", 0.8787, 0.1057, 0.7868], ["O", 0.7856, 0.3911, 0.2572], ["O", 0.4042, 0.5434, 0.5669], ["O", 0.3983, 0.52, 0.7492], ["Ta", 0.7736, 0.8291, 0.5601], ["O", 0.6055, 0.7753, 0.5302], ["O", 0.2041, 0.4621, 0.6515], ["Ta", 0.6192, 0.4622, 0.4404], ["O", 0.981, 0.1865, 0.514], ["Ta", 0.0788, 0.5638, 0.5367], ["O", 0.9903, 0.4322, 0.486], ["Ta", 0.7812, 0.0048, 0.3411], ["O", 0.0428, 0.4659, 0.3148], ["O", 0.6062, 0.1064, 0.4853], ["Ta", 0.8949, 0.3284, 0.2767], ["Ta", 0.7654, 0.6877, 0.2862], ["O", 0.4753, 0.5072, 0.9242], ["Ta", 0.4351, 0.3798, 0.3236], ["O", 0.1488, 0.4047, 0.3989], ["Ta", 0.6835, 0.1738, 0.4259], ["Ta", 0.8649, 0.5938, 0.637], ["O", 0.722, 0.364, 0.4401], ["Ta", 0.4156, 0.6173, 0.5012], ["Ta", 0.3009, 0.8455, 0.4818], ["Ta", 0.6846, 0.0819, 0.6661], ["O", 0.5903, 0.5217, 0.2849], ["Ta", 0.0641, 0.1305, 0.7781], ["O", 0.347, 0.1065, 0.6711], ["O", 0.5671, 0.1768, 0.3764], ["O", 0.2645, 0.2567, 0.5437], ["O", 0.3709, 0.996, 0.7691], ["Ta", 0.5678, 0.1043, 0.5565], ["O", 0.9144, 0.6808, 0.319], ["O", 0.21, 0.6955, 0.3608], ["Ta", 0.2229, 0.515, 0.3462], ["N", 0.6842, 0.7157, 0.7708], ["O", 0.9195, 0.8765, 0.516], ["O", 0.3496, 0.9356, 0.4203], ["Ta", 0.7318, 0.9143, 0.7681], ["N", 0.1671, 0.7514, 0.2556], ["O", 0.3011, 0.5396, 0.8508], ["O", 0.7871, 0.7005, 0.5981], ["O", 0.7626, 0.5304, 0.7756], ["O", 0.8173, 0.7332, 0.2274], ["N", 0.3241, 0.2105, 0.3684], ["N", 0.4039, 0.7542, 0.4566], ["O", 0.5802, 0.0013, 0.6086], ["Ta", 0.2542, 0.5112, 0.7838], ["O", 0.9444, 0.7669, 0.8285], ["O", 0.2034, 0.101, 0.7404], ["O", 0.0973, 0.9507, 0.6639], ["O", 0.273, 0.6772, 0.5371], ["O", 0.1843, 0.3104, 0.8063], ["O", 0.3088, 0.7065, 0.7773], ["O", 0.8228, 0.995, 0.5917], ["N", 0.4876, 0.4121, 0.8272], ["O", 0.5301, 0.5559, 0.4717], ["O", 0.775, 0.2202, 0.5595], ["Ta", 0.1249, 0.0631, 0.3745], ["O", 0.2078, 0.9926, 0.4882], ["O", 0.0831, 0.2226, 0.7097], ["N", 0.9755, 0.0819, 0.35], ["Ta", 0.0508, 0.3121, 0.4592], ["O", 0.1366, 0.177, 0.4422], ["Ta", 0.574, 0.5068, 0.7696], ["O", 0.4277, 0.9328, 0.3292], ["Ta", 0.5243, 0.2823, 0.6601], ["O", 0.023, 0.8908, 0.4134], ["O", 0.9254, 0.9271, 0.7531], ["O", 0.5698, 0.4735, 0.3791], ["Ta", 0.439, 0.8329, 0.387], ["N", 0.6121, 0.187, 0.6891], ["O", 0.8512, 0.6794, 0.6918], ["Ta", 0.9288, 0.2021, 0.5795], ["O", 0.2428, 0.4475, 0.4853], ["O", 0.8023, 0.6348, 0.4553], ["Ta", 0.2723, 0.1837, 0.4862], ["O", 0.0773, 0.7862, 0.744], ["Ta", 0.1806, 0.1487, 0.6697], ["O", 0.7732, 0.1421, 0.3031], ["O", 0.0811, 0.4456, 0.7491], ["O", 0.6986, 0.4343, 0.6302], ["O", 0.082, 0.042, 0.8344], ["O", 0.8772, 0.2266, 0.4216], ["Ta", 0.3978, 0.0905, 0.3369], ["N", 0.0953, 0.7133, 0.4852], ["Ta", 0.2282, 0.9367, 0.7146], ["N", 0.2908, 0.4175, 0.3085], ["O", 0.0895, 0.1873, 0.6139], ["N", 0.6326, 0.9319, 0.7141], ["Ta", 0.0364, 0.3897, 0.6837], ["O", 0.3897, 0.9528, 0.5367], ["Ta", 0.361, 0.4092, 0.8713], ["Ta", 0.4447, 0.8819, 0.7545], ["O", 0.9728, 0.5171, 0.6671], ["N", 0.6448, 0.9735, 0.3923], ["Ta", 0.9778, 0.7898, 0.4691], ["N", 0.9826, 0.3059, 0.2202], ["H", 0.0646, 0.2882, 0.2202], ["H", 0.532, 0.2602, 0.2617], ["H", 0.9568, 0.317, 0.1863], ["H", 0.1982, 0.7551, 0.2216], ["H", 0.0401, 0.9389, 0.8378], ["H", 0.5726, 0.5421, 0.9315], ["H", 0.9353, 0.6947, 0.85], ["H", 0.1761, 0.1481, 0.879]]}, "structure_after_r2scan": {"lattice_angstrom": [[10.97, 0.0, 0.0], [-5.485, 9.5, 0.0], [0.0, 0.0, 27.912]], "sites_fractional": [["W", 0.1423, 0.7022, 0.0687], ["S", 0.8088, 0.3688, 0.0128], ["S", 0.8078, 0.3687, 0.1247], ["W", 0.3087, 0.0351, 0.0689], ["S", 0.9756, 0.7022, 0.0127], ["S", 0.9765, 0.7023, 0.1254], ["W", 0.1422, 0.2014, 0.0689], ["S", 0.8088, 0.8681, 0.0128], ["S", 0.809, 0.8688, 0.1253], ["W", 0.3092, 0.535, 0.0689], ["S", 0.9756, 0.2016, 0.0125], ["S", 0.9754, 0.2007, 0.1246], ["W", 0.4754, 0.8683, 0.069], ["S", 0.1426, 0.5351, 0.0126], ["S", 0.1429, 0.536, 0.1248], ["W", 0.4753, 0.3684, 0.069], ["S", 0.142, 0.0348, 0.0127], ["S", 0.1423, 0.0351, 0.1253], ["W", 0.6422, 0.7021, 0.0693], ["S", 0.308, 0.3677, 0.013], ["S", 0.3086, 0.3682, 0.1253], ["W", 0.8085, 0.0348, 0.0687], ["S", 0.4757, 0.7019, 0.0129], ["S", 0.4753, 0.7017, 0.1254], ["W", 0.6416, 0.2014, 0.0688], ["S", 0.3092, 0.8688, 0.0126], ["S", 0.3086, 0.8685, 0.1251], ["W", 0.8097, 0.5362, 0.0692], ["S", 0.4752, 0.202, 0.0126], ["S", 0.4753, 0.2016, 0.1252], ["W", 0.9756, 0.8684, 0.0691], ["S", 0.6433, 0.5356, 0.0134], ["S", 0.6422, 0.5352, 0.1254], ["W", 0.9756, 0.3684, 0.0687], ["S", 0.6417, 0.0348, 0.0126], ["S", 0.6421, 0.0351, 0.1251], ["N", 0.3656, 0.3111, 0.6408], ["O", 0.4286, 0.6592, 0.3607], ["Ta", 0.8923, 0.7132, 0.7599], ["O", 0.0856, 0.3946, 0.5758], ["O", 0.4723, 0.2746, 0.4702], ["O", 0.5993, 0.8974, 0.7981], ["N", 0.1869, 0.9519, 0.334], ["O", 0.5511, 0.3694, 0.7146], ["Ta", 0.1267, 0.7516, 0.322], ["O", 0.5274, 0.2146, 0.5845], ["O", 0.7555, 0.821, 0.3074], ["O", 0.2588, 0.2221, 0.8958], ["O", 0.9957, 0.6001, 0.5766], ["O", 0.3465, 0.8383, 0.6894], ["Ta", 0.2802, 0.3776, 0.5988], ["N", 0.8943, 0.2107, 0.6534], ["N", 0.4471, 0.2181, 0.2882], ["O", 0.8948, 0.0944, 0.783], ["O", 0.7791, 0.4136, 0.2789], ["O", 0.4123, 0.5418, 0.5693], ["O", 0.4091, 0.4982, 0.7451], ["Ta", 0.7839, 0.8216, 0.5616], ["O", 0.6171, 0.7644, 0.5295], ["O", 0.2174, 0.4519, 0.6533], ["Ta", 0.6247, 0.4532, 0.4436], ["O", 0.9815, 0.1722, 0.5141], ["Ta", 0.0966, 0.5549, 0.5337], ["O", 0.9753, 0.412, 0.4893], ["Ta", 0.7931, 0.9923, 0.3364], ["O", 0.041, 0.4522, 0.3239], ["O", 0.6304, 0.1013, 0.4849], ["Ta", 0.8866, 0.3372, 0.2847], ["Ta", 0.7741, 0.6574, 0.2871], ["O", 0.4728, 0.5066, 0.9228], ["Ta", 0.4353, 0.3697, 0.3273], ["O", 0.1691, 0.4094, 0.4057], ["Ta", 0.6965, 0.1674, 0.4239], ["Ta", 0.8796, 0.5838, 0.6351], ["O", 0.7255, 0.3543, 0.438], ["Ta", 0.4255, 0.62, 0.5033], ["Ta", 0.3077, 0.8392, 0.4813], ["Ta", 0.6945, 0.0637, 0.6576], ["O", 0.5831, 0.5117, 0.2891], ["Ta", 0.0802, 0.119, 0.7763], ["O", 0.3574, 0.0927, 0.6678], ["O", 0.5846, 0.1688, 0.3724], ["O", 0.2719, 0.2536, 0.5414], ["O", 0.3847, 0.982, 0.7638], ["Ta", 0.5779, 0.0993, 0.5547], ["O", 0.9262, 0.6731, 0.3262], ["O", 0.2158, 0.6864, 0.3682], ["Ta", 0.2281, 0.5089, 0.3504], ["N", 0.6965, 0.7049, 0.7665], ["O", 0.9316, 0.8726, 0.5185], ["O", 0.3676, 0.935, 0.4209], ["Ta", 0.7487, 0.9058, 0.7617], ["N", 0.1689, 0.728, 0.2625], ["O", 0.3069, 0.5279, 0.8468], ["O", 0.8008, 0.6907, 0.5971], ["O", 0.7744, 0.5195, 0.7729], ["O", 0.8254, 0.69, 0.2279], ["N", 0.3338, 0.1965, 0.3738], ["N", 0.417, 0.7509, 0.4563], ["O", 0.5731, 0.9761, 0.6024], ["Ta", 0.2682, 0.4982, 0.7801], ["O", 0.9567, 0.7545, 0.8268], ["O", 0.2163, 0.0865, 0.7378], ["O", 0.1088, 0.9371, 0.6612], ["O", 0.2912, 0.6916, 0.538], ["O", 0.2034, 0.2973, 0.8043], ["O", 0.3328, 0.6943, 0.7698], ["O", 0.8255, 0.985, 0.5947], ["N", 0.5076, 0.4131, 0.8275], ["O", 0.5118, 0.5327, 0.472], ["O", 0.7828, 0.2085, 0.5659], ["Ta", 0.129, 0.0537, 0.377], ["O", 0.2003, 0.9743, 0.4852], ["O", 0.0988, 0.2113, 0.7086], ["N", 0.9842, 0.0785, 0.352], ["Ta", 0.0544, 0.308, 0.4618], ["O", 0.1503, 0.1795, 0.4448], ["Ta", 0.5848, 0.4949, 0.7677], ["O", 0.4228, 0.9167, 0.3297], ["Ta", 0.5354, 0.2688, 0.6583], ["O", 0.0163, 0.8789, 0.4143], ["O", 0.939, 0.9144, 0.7503], ["O", 0.5741, 0.4636, 0.3827], ["Ta", 0.4544, 0.829, 0.3866], ["N", 0.6203, 0.1648, 0.6835], ["O", 0.8654, 0.6685, 0.6899], ["Ta", 0.9436, 0.1947, 0.5801], ["O", 0.2268, 0.4597, 0.4943], ["O", 0.8021, 0.6261, 0.4615], ["Ta", 0.281, 0.1708, 0.4863], ["O", 0.0904, 0.7732, 0.742], ["Ta", 0.1929, 0.1361, 0.6679], ["O", 0.7877, 0.1366, 0.3007], ["O", 0.0885, 0.4294, 0.7497], ["O", 0.7124, 0.4243, 0.6307], ["O", 0.0961, 0.0284, 0.8324], ["O", 0.8907, 0.227, 0.4199], ["Ta", 0.4037, 0.0819, 0.3387], ["N", 0.1018, 0.7003, 0.4833], ["Ta", 0.2401, 0.9218, 0.7107], ["N", 0.2859, 0.4002, 0.3136], ["O", 0.101, 0.1758, 0.6128], ["N", 0.648, 0.9178, 0.7066], ["Ta", 0.0461, 0.3781, 0.6838], ["O", 0.3952, 0.9655, 0.5317], ["Ta", 0.371, 0.4018, 0.8691], ["Ta", 0.4628, 0.8724, 0.7475], ["O", 0.9856, 0.5068, 0.6663], ["N", 0.6601, 0.966, 0.3889], ["Ta", 0.9846, 0.7827, 0.4709], ["N", 0.9667, 0.3498, 0.2223], ["H", 0.0492, 0.3343, 0.2167], ["H", 0.5146, 0.2479, 0.26], ["H", 0.9424, 0.3839, 0.1921], ["H", 0.1926, 0.7193, 0.2282], ["H", 0.053, 0.9252, 0.8366], ["H", 0.572, 0.5556, 0.9296], ["H", 0.9456, 0.6866, 0.8506], ["H", 0.1945, 0.1373, 0.8772]]}, "definitions": "The barrier for holes is the channel's valence edge less the insulator's, and that for electrons is the insulator's conduction edge less the channel's. By our own rule, the glass's valence edge passes over one filled level for every 20 anions, which in oxides usually puts it 0.2 to 0.7 eV under the highest, and with nitrogen can put it further. Its conduction edge passes over up to as many empty levels that are spread over fewer than ten atoms.", "run_times": ["r²SCAN and HSE06 on the channel in our DFT code, 2 runs (3 to 12 atoms): 22 to 28 s each on 16 vCPUs (AMD EPYC, Intel Xeon).", "melt, quench and vibrations of the glass with PET-MAD, 6 runs (98 atoms): 875 to 1,927 s each on 4 vCPUs (AMD EPYC, Intel Xeon).", "r²SCAN relaxation of the glass in our DFT code, 6 runs (98 atoms): 231 to 606 s each on 16 vCPUs (AMD EPYC, Intel Xeon).", "levels of the glass in our DFT code, once with HSE06 and twice with dielectric-dependent PBE0, 6 runs (98 atoms): 158 to 317 s each on 16 vCPUs (AMD EPYC).", "melt and quench of the film with PET-MAD, 16 runs (123 atoms): 1,409 to 2,409 s each on 4 vCPUs (AMD EPYC).", "relaxation of the sheet on the film with PET-MAD and D3, 16 runs (159 atoms): 415 to 736 s each on 4 vCPUs (AMD EPYC).", "r²SCAN+rVV10 relaxation of the stack in our DFT code, 16 runs (159 atoms): 61 to 128 s each on 16 vCPUs (AMD EPYC, Intel Xeon)."]}